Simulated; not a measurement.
{"series": "Zr(CH3NCH2)*, on the clean faces of conductors", "what_changes": "the face", "about": "These values are gathered from the members' own records, and the series may have further members that aren't given here. A pair of members is compared in the methods that have both. The methods disagree on it if two put it in opposite orders, each by more than any stated margin, and it's otherwise too close to tell if one is within that margin. Signs are counted likewise. A percentage is null where the mean size is within the margin. Agreement between methods doesn't show that they're right.", "quantities": [{"quantity": "the energy of Zr(solid) + 2 CH4(g) + NH3(g) → Zr(CH3NCH2)* + 3 H2(g), in eV", "methods_and_checks": ["Plane-wave PAW DFT. rev-vdW-DF2 made the structures and vibrations, from starts that learned potentials proposed, and r²SCAN+rVV10, optB88-vdW and RPBE are single points on those structures. optB88-vdW is close kin to rev-vdW-DF2, so their agreement shows little, and RPBE has no dispersion, so it binds large fragments too weakly. A star marks what is adsorbed. Each fragment is alone in its cell on a clean face, where a film that grows is crowded and rough. Energies are electronic, with no zero-point energy unless they say so. Against 9 binding energies of H, O and small molecules on Ru, Rh and Ir, derived from measurements, the mean absolute error was 0.33 eV (29% of the mean size) in rev-vdW-DF2, 0.49 (43%) in r²SCAN+rVV10, 0.33 (29%) in optB88-vdW and 0.29 (25%) in RPBE. In rev-vdW-DF2, all of them were too strong. RPBE's error is mostly that of NH₃ and two alkanes, which it binds too weakly or not at all. In rev-vdW-DF2, 7 differences between them of over 0.2 eV (0.61 on average) were 25% off, and 100% had the right sign. So rev-vdW-DF2 missed our pass mark (0.2 eV and 25%, with differences under 50% off and 85% right in sign). Trends between faces are barely tested. No measured case had a halogen, a precursor or a large ligand, or was on Mo or a compound. In all 26 whole reactions that were checked against tabulated enthalpies (of metal halides, carbonyls and RuO₄), all four methods put the way from the gaseous precursor to the film too far uphill, by a mean 1.6 to 1.9 eV a molecule (47% to 57% of the mean size). Their spread doesn't show this error, and how it's shared among the steps is unknown."], "members": [{"member": "D0₂₃-ZrAl₃(110)", "rev-vdW-DF2": 1.35, "r²SCAN+rVV10": 1.47, "optB88-vdW": 1.32, "RPBE": 2.19}, {"member": "ZrSi₂(021)", "rev-vdW-DF2": 0.77, "r²SCAN+rVV10": 0.9, "optB88-vdW": 0.73, "RPBE": 1.54}], "agreement": {"margin": 0.05, "all methods but RPBE": {"on_each_member's_sign": {"agree": 2, "disagree": 0}, "on_each_pair's_order": {"agree": 1, "disagree": 0}}, "all methods": {"on_each_member's_sign": {"agree": 2, "disagree": 0}, "on_each_pair's_order": {"agree": 1, "disagree": 0}}, "r²SCAN+rVV10 against rev-vdW-DF2": {"on_each_member's_sign": {"agree": 2, "disagree": 0}, "on_each_pair's_order": {"agree": 1, "disagree": 0}, "mean_difference": 0.125, "mean_absolute_difference_as_percent_of_the_mean_size": 11.8, "mean_absolute_difference_in_changes_between_members_as_percent_of_their_mean_size": 1.7}, "optB88-vdW against rev-vdW-DF2": {"on_each_member's_sign": {"agree": 2, "disagree": 0}, "on_each_pair's_order": {"agree": 1, "disagree": 0}, "mean_difference": -0.035, "mean_absolute_difference_as_percent_of_the_mean_size": 3.3, "mean_absolute_difference_in_changes_between_members_as_percent_of_their_mean_size": 1.7}, "RPBE against rev-vdW-DF2": {"on_each_member's_sign": {"agree": 2, "disagree": 0}, "on_each_pair's_order": {"agree": 1, "disagree": 0}, "mean_difference": 0.805, "mean_absolute_difference_as_percent_of_the_mean_size": 75.9, "mean_absolute_difference_in_changes_between_members_as_percent_of_their_mean_size": 12.1}}}]}